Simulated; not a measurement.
{"formula": "La2Mg2Co15", "space_group": "R-3m", "property": "magnetocrystalline anisotropy and orbital moments", "method": {"name": "r²SCAN with spin–orbit coupling, in the projected form, by second variation, summed by tetrahedra, without the spins' canting", "program": "dft", "known_error": "On 20 ferromagnetic metals in our tests, given their measured structures and orders, it had the measured easy direction for 16 and the anisotropy constant within a factor of two for 10, but another order can reverse its sign. r²SCAN has no unique form for spins that can tilt. On 60 random magnets with small cells, in the DFT code but with smearing, older PAW data and coarser k-meshes, the spin–orbit part in its multicollinear form, which we trust less, differed from the projected form's by a median of 21%, and had the other sign for 6."}, "notes": ["The anisotropy field is 2K/M, the magnetic hardness is √(K/μ₀M²), and the bound on the energy product is for a coercivity as large as that field.", "The anisotropy is for 0 K, and includes the dipolar energy. We haven't tested the orbital moments against measurements.", "An element's sites are numbered as they come in the structure.", "The remaining notes are on the crystal's structure and ground state.", "r²SCAN puts the magnetic metals Cr, Fe and Co too low in energy beside many of their compounds, so one that has been made can seem unstable, most of all where that element is among its competing phases.", "r²SCAN can give a metal moments that are too large, or that the real one lacks, and can choose the wrong order."], "values": {"anisotropy_constant_MJ_per_m3": 1.56, "anisotropy_energy_meV_per_magnetic_atom": 0.17, "easy_axis": "c", "direction_is_clear_of_the_k_point_error": true, "anisotropy_field_T": 3.7, "magnetic_hardness_parameter": 1.31, "bound_on_the_energy_product_kJ_per_m3": 229, "spin_magnetisation_T": 1.07, "orbital_moments_μB": {"spins along c": {"La": -0.022, "Co1": 0.081, "Co2": 0.108, "Co3": 0.104}, "spins along a": {"La": -0.024, "Co1": 0.083, "Co2": 0.086, "Co3": 0.1}}}, "structure": {"cell": {"a": 8.568, "c": 12.316}, "sites": [["La", "6c", 0, 0, 0.3538], ["Mg", "6c", 0, 0, 0.1045], ["Co", "9d", 0.5, 0, 0.5], ["Co", "18f", 0.2846, 0, 0], ["Co", "18h", 0.1674, 0.8326, 0.4879]], "relaxed_in": "r²SCAN", "starting_structure": "a calculated one from the Alexandria database"}, "ground_state": {"method": "r²SCAN", "program": "dft", "energy_above_hull_meV_per_atom": 89, "magnetic_order": "ferromagnetic"}, "notes_on_the_results": {"notes": ["Spin–orbit coupling is added to the collinear state by second variation. In r²SCAN the spin moments within atomic spheres are La −0.25, Mg −0.08, Co1 1.82, Co2 1.91, Co3 1.80 μB.", "The easy axis is c. Spins at right angles to it, along a, cost 0.169 meV per magnetic atom more, so K = 1.56 MJ/m³, to within about 0.06 from the k-points and how they are summed.", "In meV per magnetic atom, the energy along a less that along c is made of +0.169 from spin–orbit coupling in second variation with smearing, −0.012 from removing the smearing and +0.012 from the dipolar fields between the atoms (without a sample's shape). Half the change in each element's spin–orbit energy is La −0.003, Mg +0.000, Co +0.170. That splits what two elements cause together equally between them, and would add up to the first part if second order were exact.", "Orbital moments are means over a site's atoms, projected on orthogonalised (Löwdin) atomic orbitals, in second variation, and positive where parallel to the atom's spin.", "The dipolar part is summed over the spin density of the run without spin–orbit coupling. It leaves out each atom's field on itself, taking an atom to be all the points that lie nearest to it.", "In its projected form, r²SCAN sees the spin density only along the direction that is being tested, so a tilt of the spins away from that direction has no exchange field. Symmetry lets the spins cant when they lie along some of these directions. The projected form leaves out the energy of that canting, which can exceed the whole anisotropy, and reverse its sign.", "The finest k-mesh has 1,400 points. The directions' energies are summed on it by tetrahedra, which have no smearing but converge more slowly with the k-mesh. The density, the spin and orbital moments and the elements' shares have a Gaussian smearing of 0.1 eV. The PAW data and the cutoff, of 561 eV, are the defaults of the DFT code."]}, "run_times": {"this_property": ["r²SCAN single point (19 atoms, 175 k-points, spin-polarised): 29 s on 8 vCPUs (Intel Xeon).", "NumPy and SciPy, dipolar sum over the spin density: 8 s on 8 vCPUs (Intel Xeon).", "r²SCAN single point with force-theorem magnetic anisotropy, continued from the converged state (19 atoms, 175 k-points, 1,400-point k-mesh for the non-self-consistent bands, spin-polarised): 5.6 min on 8 vCPUs (Intel Xeon).", "Together these used 50 vCPU-minutes."]}}